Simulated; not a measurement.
{"formula": "Na3Pu3SnS8", "space_group": "R-3m", "property": "Bader charges", "method": {"name": "r²SCAN, with Bader's analysis of the density", "program": "our DFT code", "known_error": "In our tests on over 100 crystals, our DFT code's and VASP's mean charges of an element differed by 0.01 e in the median, and by about 0.3 e at most, in perchlorates, where our DFT code's match a calculation with all the electrons."}, "notes": ["Sites are numbered by element in the order of the structure's list, and are given only where an element's atoms differ by 0.05 e or more.", "A Bader charge is not an oxidation state: in a salt it's usually smaller, and in an alloy it also counts how the atoms share the space.", "Our own script averages the atoms' charges, and gives any maximum of the density on a bond between two like atoms of a non-metal or metalloid to those atoms.", "Electrons between the atoms, as in an electride, count as an atom's unless the density has a maximum there.", "The values leave out spin–orbit coupling.", "The remaining notes are on the crystal's structure and ground state.", "A partly filled 5f shell has several states in r²SCAN, and a calculation can end in one that is up to 0.1 eV per atom above the lowest, with another gap and another ranking of the magnetic orders.", "r²SCAN puts the filled 5f levels of plutonium too high and the empty ones too low, which can close a gap, and then makes its magnetic order unreliable.", "r²SCAN can give a metal moments that are too large, or that the real one lacks, and can choose the wrong order."], "caution": "The crystal's structure or ground state is in some doubt; see the notes after the results.", "values": {"mean_charges_e": {"Na": 0.87, "Pu": 1.84, "Sn": 1.63, "S": -1.22}, "charges_of_unlike_sites_e": {"S1": -1.32, "S2": -1.19}, "mean_basin_volumes_Å3": {"Na": 9.5, "Pu": 20.6, "Sn": 15.3, "S": 32.8}}, "structure": {"cell": {"a": 8.056, "c": 19.872}, "sites": [["Na", "9d", 0.5, 0, 0.5], ["Pu", "9e", 0.5, 0, 0], ["Sn", "3a", 0, 0, 0], ["S", "6c", 0, 0, 0.2562], ["S", "18h", 0.1558, 0.8442, 0.0731]], "relaxed_in": "r²SCAN", "starting_structure": "a calculated one from the Alexandria database"}, "ground_state": {"method": "r²SCAN", "program": "our DFT code", "energy_above_hull_meV_per_atom": 21, "magnetic_order": "ferromagnetic", "kind_of_order_is_decided_in_this_method": false}, "notes_on_the_results": {"notes": ["The remaining notes are on the crystal's structure and ground state.", "The ground state's moments on plutonium are the spins alone, without the orbital moments that spin–orbit coupling brings. The real moments on plutonium, and their order, may be quite different, or they may vanish.", "The magnetic order is undecided, since the lowest states are too close to rank with confidence.", "Spin–orbit coupling takes the ground state's density of states at the Fermi level from 0.28 to 0.36 per eV per atom."]}, "run_times": {"this_property": ["Our DFT code, r²SCAN single point with Bader charges (15 atoms, 6×6×6 k-mesh, spin-polarised): 57 s on 16 vCPUs (Intel Xeon)."]}}